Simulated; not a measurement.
{"formula": "Tl5Rh2Cl12", "space_group": "C2/m", "property": "relaxed structure and formation energy", "method": {"name": "r²SCAN+rVV10", "program": "our DFT code", "known_error": "On compounds with a large volume per atom in our tests, it missed measured formation enthalpies by 0.06 eV per atom and volumes by 1.7% on average. Its competing phases and elements may have used any of our builds. Put on one zero, their energies agreed within 0.13 meV per atom in nine of ten, but about one magnetic run in fifty ended in another state."}, "notes": ["The values with spin–orbit coupling rest on a further run, with no atom moved and the spins started along c. All the others leave it out. In our tests on six compounds, our DFT code and VASP differed by 0.01 eV per atom on average in the coupling's effect on the formation energy.", "The hull is built from a list of measured and predicted phases of these elements, in the same method. Most of those were relaxed by a learned potential and then loosely by DFT, which in a few left the potential's cell as it was.", "In our tests the cohesive energies of 22 transition metals missed by 0.4 eV per atom on average, and a compound carries its elements' errors in proportion.", "Without spin–orbit coupling, which lowers free atoms of Tl, Pb, Bi and Po, the cohesive energy is too high.", "A label such as Tl1 counts that element's sites, in the structure's order.", "The crystal's structure is within 0.1 Å of space group Immm.", "The formation energy is relative to hcp Tl, fcc Rh and Cl₂ molecules.", "Our list of phases has no other structure of this formula, so none was compared.", "Without a U, r²SCAN+rVV10 can turn an insulating oxide or halide with moments into a metal.", "r²SCAN+rVV10 can give a metal moments that are too large, or that the real one lacks, and can choose the wrong order."], "caution": "Some of these results are doubtful; see the notes after them.", "structure": {"cell": {"a": 17.502, "b": 7.309, "c": 8.66, "beta": 119.58}, "sites": [["Tl", "2a", 0, 0, 0], ["Tl", "4i", 0.2641, 0, 0.0086], ["Tl", "4i", 0.2667, 0, 0.5259], ["Rh", "4h", 0, 0.2568, 0.5], ["Cl", "4i", -0.0001, 0, 0.675], ["Cl", "4i", 0.5001, 0, 0.3171], ["Cl", "8j", 0.1529, 0.2519, 0.6528], ["Cl", "8j", 0.1282, 0.2453, 0.1271]], "relaxed_in": "r²SCAN+rVV10", "before_relaxation": {"source": "a calculated one from the Alexandria database", "space_group": "C2/m", "cell": {"a": 17.554, "b": 7.31, "c": 9.775, "beta": 108.73}, "sites": [["Tl", "2a", 0, 0, 0], ["Tl", "4i", 0.2945, 0, 0.1305], ["Tl", "4i", 0.3017, 0, 0.6667], ["Rh", "4h", 0, 0.2507, 0.5], ["Cl", "4i", 0.0019, 0, 0.6582], ["Cl", "4i", 0.4984, 0, 0.3405], ["Cl", "8j", 0.1418, 0.2509, 0.5776], ["Cl", "8j", 0.1507, 0.2514, 0.0694]]}}, "values": {"formation_energy_eV_per_atom": -1.021, "energy_above_hull_meV_per_atom": 84, "cohesive_energy_eV_per_atom": 3.08, "band_gap_eV": 0.0, "states_at_fermi_level_per_eV_per_atom": 0.11, "unenhanced_sommerfeld_coefficient_mJ_per_K2_per_mol_of_atoms": 0.25, "density_g_per_cm3": 5.7, "volume_Å3_per_atom": 25.35, "magnetic_order": "antiferromagnetic", "kind_of_order_is_decided_in_this_method": false, "net_moment_μB_per_formula_unit": 0.0, "formation_energy_with_spin_orbit_eV_per_atom": -0.978, "band_gap_with_spin_orbit_eV": 0.0, "states_at_fermi_level_with_spin_orbit_per_eV_per_atom": 0.11, "dimensions_of_bonding": 3, "is_polar": false, "nearest_neighbours_Å": {"Rh–Cl": 2.33, "Tl–Cl": 2.65}, "neighbours": {"Tl1": "6 Cl (4 at 2.65 and 2 at 2.81 Å) [TlCl₆ octahedron, angles 85 to 95°]", "Tl2 and Tl3": "9 Cl at 3.13 to 3.65 Å and 2 Tl at 3.68 to 3.69 Å [1 more Cl at 4.07 to 4.10 Å]", "Rh": "6 Cl (2 at 2.33, 2 at 2.38 and 2 at 2.41 Å) [RhCl₆ octahedron, angles 78 to 99°]", "Cl1": "2 Rh at 2.41 Å (102° apart) and 1 Tl at 2.81 Å", "Cl2": "2 Rh at 2.38 Å (97° apart) and 2 Tl at 3.61 and 3.65 Å", "Cl3": "1 Rh at 2.33 Å and 4 Tl (2 at 3.13 and 2 at 3.28 Å)", "Cl4": "5 Tl (1 at 2.65 and 4 at 3.23 to 3.57 Å)"}, "shortest_distances_of_other_pairs_Å": {"Rh–Rh": 3.56}, "lowest_mixture_of_other_formulas": [{"formula": "Tl3Rh2Cl9", "space_group": "P6_3/mmc", "share_of_atoms": 0.737, "formation_energy_eV_per_atom": -1.09, "structure_is_by_analogy": true}, {"formula": "Tl2Cl3", "space_group": "Pnma", "share_of_atoms": 0.263, "formation_energy_eV_per_atom": -1.147, "structure_is_from": "the Materials Project"}], "energy_above_that_mixture_meV_per_atom": 84}, "notes_on_the_results": {"notes": ["DFT reaches this structure both by itself and after a learned potential has taken the relaxation's first steps. No distortion of lower symmetry was looked for, except any that an order of spins or orbitals brings, so the crystal may be unstable against one.", "The states at the Fermi level are averaged over about 0.1 eV. Its bands overlap so little that this average may be what gives it most of them, so they and the Sommerfeld coefficient are only rough.", "The crystal's relaxation moved far from the starting structure.", "Through its 6 Cl, Tl1 shares edges with 4 Tl, and corners with 8 Tl (Tl–Cl–Tl 139°) and 4 Rh. Through their 9 Cl, Tl2 and Tl3 each share faces with 4 Tl, edges with 5 Tl and 2 Rh, and corners with 3 Tl and 2 Rh. Through its 6 Cl, Rh shares edges with 4 Tl and 2 Rh, and corners with 6 Tl.", "The magnetic order is undecided, since the lowest states are too close to rank with confidence.", "It has no gap, as the valence and conduction bands overlap, by at least 0.06 eV.", "With spin–orbit coupling it has no gap, as the valence and conduction bands overlap by at least 0.06 eV. Without it there is none, as they overlap by at least 0.06 eV. The two overlaps come from different k-points, so a change in them needn't all be the coupling's."]}, "run_times": {"relaxation_and_ground_state": ["The learned potential PET-MAD, first guess at the structure, which DFT may not use (19 atoms): 12 s on 4 vCPUs (AMD EPYC).", "Our DFT code, r²SCAN+rVV10 single point, 21 runs: from 4 s (19 atoms, 48 k-points, light settings) to 36 s (38 atoms, 25 k-points, spin-polarised, light settings) on 16 vCPUs, summing to 5.8 min.", "Our DFT code, r²SCAN+rVV10 relaxation, 15 runs: from 8 s (19 atoms, 32 k-points, spin-polarised, 2 steps) to 4.0 min (38 atoms, 120 k-points, spin-polarised, 2 steps) on 16 vCPUs, summing to 18 min.", "Our DFT code, r²SCAN+rVV10 single point with band energies, 2 runs (38 atoms, 120 k-points, spin-polarised): 4.1 min (bands at 114 k-points) and 4.3 min (bands at 23 k-points) on 16 vCPUs (Intel Xeon).", "Our DFT code, r²SCAN+rVV10 single point with density of states (38 atoms, 24 k-points, 192-point k-mesh for the density of states, spin-polarised): 3.0 min on 16 vCPUs (AMD EPYC).", "Our DFT code, r²SCAN+rVV10+SOC single point with density of states, 2 runs (38 atoms, 24 k-points, 192-point k-mesh for the density of states): 47 to 56 min each on 16 vCPUs (Intel Xeon).", "Our DFT code, r²SCAN+rVV10+SOC single point with band energies, 2 runs (38 atoms, 24 k-points, bands at 11 k-points): 2.2 min each on 16 vCPUs (Intel Xeon).", "Together these used 38 vCPU-hours."]}}